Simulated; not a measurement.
{"formula": "NbV2Mo3", "space_group": "P4/mmm", "property": "relaxed structure and formation energy", "method": {"name": "r²SCAN", "program": "dft", "known_error": "On alloys and other crystals with few anions or none in our tests, it missed measured formation enthalpies by 0.05 eV per atom and volumes by 1.5% on average. Its competing phases and elements may have used any of our builds. Put on one zero, their energies agreed within 0.13 meV per atom in nine of ten, but about one magnetic run in fifty ended in another state."}, "notes": ["A learned potential took the relaxation's first steps, and DFT finished it. No distortion of lower symmetry was looked for, except any that an order of spins or orbitals brings, so the crystal may be unstable against one.", "The hull is built from a list of measured and predicted phases of these elements, in the same method. Most of those were relaxed by a learned potential and then loosely by DFT, which in a few left the potential's cell as it was.", "In our tests the cohesive energies of 22 transition metals missed by 0.4 eV per atom on average, and a compound carries its elements' errors in proportion.", "The states at the Fermi level are averaged over about 0.1 eV.", "A label such as Mo1 counts that element's sites, in the structure's order.", "The formation energy is relative to bcc Nb, bcc V and bcc Mo.", "Our list of phases has no other structure of this formula, so none was compared."], "values": {"formation_energy_eV_per_atom": -0.102, "energy_above_hull_meV_per_atom": 28, "cohesive_energy_eV_per_atom": 5.55, "band_gap_eV": 0.0, "states_at_fermi_level_per_eV_per_atom": 0.64, "unenhanced_sommerfeld_coefficient_mJ_per_K2_per_mol_of_atoms": 1.51, "density_g_per_cm3": 8.85, "volume_Å3_per_atom": 15.1, "magnetic_order": "none", "dimensions_of_bonding": 3, "is_polar": false, "nearest_neighbours_Å": {"V–Mo": 2.66, "Nb–Mo": 2.75}, "neighbours": {"Nb": "8 Mo at 2.75 Å, 4 Nb at 3.11 Å and 2 V at 3.15 Å", "V": "8 Mo (4 at 2.66 and 4 at 2.68 Å), 5 V (1 at 3.04 and 4 at 3.11 Å) and 1 Nb at 3.15 Å", "Mo1": "8 V at 2.68 Å and 6 Mo (2 at 3.02 and 4 at 3.11 Å)", "Mo2": "4 V at 2.66 Å, 4 Nb at 2.75 Å and 6 Mo (1 at 3.02, 4 at 3.11 and 1 at 3.30 Å)"}, "lowest_mixture_of_other_formulas": [{"formula": "VMo", "space_group": "Pm-3m", "share_of_atoms": 0.667, "formation_energy_eV_per_atom": -0.13, "structure_is_from": "OQMD"}, {"formula": "NbMo", "space_group": "Pm-3m", "share_of_atoms": 0.333, "formation_energy_eV_per_atom": -0.13, "structure_is_from": "OQMD"}], "energy_above_that_mixture_meV_per_atom": 28}, "structure": {"cell": {"a": 3.114, "c": 9.342}, "sites": [["Nb", "1a", 0, 0, 0], ["V", "2g", 0, 0, 0.3372], ["Mo", "1d", 0.5, 0.5, 0.5], ["Mo", "2h", 0.5, 0.5, 0.1767]], "relaxed_in": "r²SCAN", "before_relaxation": {"source": "a calculated one from the Alexandria database", "space_group": "P4/mmm", "cell": {"a": 3.132, "c": 9.375}, "sites": [["Nb", "1a", 0, 0, 0], ["V", "2g", 0, 0, 0.3374], ["Mo", "1d", 0.5, 0.5, 0.5], ["Mo", "2h", 0.5, 0.5, 0.177]]}}, "notes_on_the_results": {"notes": ["The relaxed crystal is itself among the listed phases, one from Alexandria.", "No lower state came from starting with parallel or opposed spins."]}, "run_times": {"relaxation_and_ground_state": ["The learned potential PET-OMat, first guess at the structure, which DFT may not use (6 atoms): 11 s on 4 vCPUs (AMD EPYC).", "r²SCAN single point, 21 runs: from 6 s (6 atoms, 400 k-points, light settings) to 30 s (12 atoms, 200 k-points, spin-polarised, light settings) on 4 vCPUs (AMD EPYC), summing to 4.6 min.", "r²SCAN relaxation (6 atoms, 392 k-points, 4 steps): 13 s on 4 vCPUs (AMD EPYC).", "r²SCAN relaxation (6 atoms, 968 k-points, 4 steps): 9 s on 16 vCPUs (AMD EPYC).", "r²SCAN single point with band energies (6 atoms, 486 k-points, bands at 234 k-points): 17 s on 4 vCPUs (AMD EPYC).", "Together these used 24 vCPU-minutes."]}}